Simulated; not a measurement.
{"formula": "Sc3Ni3Si", "space_group": "C2/m", "property": "electric field gradients and quadrupole couplings", "method": {"name": "r²SCAN", "program": "our DFT code", "known_error": "In our tests on 74 crystals, 83 quadrupole couplings of various elements lay typically 10% from the measured ones, and within 25% four times in five, though small ones can be far off."}, "notes": ["The gradients are for atoms at rest. Vzz is the tensor's principal value of largest size. A coupling is the size of eQVzz/h, for the isotope's tabulated quadrupole moment Q (Stone, IAEA, INDC(NDS)-0833, 2021). A site's number counts its element's sites in the structure's order."], "caution": "Some of these results are doubtful; see the notes after them.", "structure": {"cell": {"a": 9.417, "b": 3.706, "c": 13.477, "beta": 108.01}, "sites": [["Sc", "4i", 0.0164, 0, 0.3844], ["Sc", "4i", 0.1086, 0, 0.9244], ["Sc", "4i", 0.2424, 0, 0.226], ["Ni", "4i", 0.3438, 0, 0.4658], ["Ni", "4i", 0.3938, 0, 0.9252], ["Ni", "4i", 0.4664, 0, 0.7711], ["Si", "4i", 0.2707, 0, 0.6164]], "relaxed_in": "r²SCAN", "starting_structure": "a calculated one from the Alexandria database"}, "values": {"sites": {"Sc1": {"Vzz_1e21_V_per_m2": 2.08, "asymmetry": 0.03, "Vzz_axis": "at 80° to its shortest bond (to Si)", "isotope": "45Sc", "quadrupole_coupling_size_MHz": 11.1, "highest_NQR_line_MHz": 2.37}, "Sc2": {"Vzz_1e21_V_per_m2": -0.95, "asymmetry": 0.6, "Vzz_axis": "along b", "isotope": "45Sc", "quadrupole_coupling_size_MHz": 5.06, "highest_NQR_line_MHz": 1.04}, "Sc3": {"Vzz_1e21_V_per_m2": -0.79, "asymmetry": 1.0, "isotope": "45Sc", "quadrupole_coupling_size_MHz": 4.2, "highest_NQR_line_MHz": 0.802}, "Ni1": {"Vzz_1e21_V_per_m2": 2.05, "asymmetry": 0.23, "isotope": "61Ni", "quadrupole_coupling_size_MHz": 8.02, "highest_NQR_line_MHz": 4.04}, "Ni2": {"Vzz_1e21_V_per_m2": -2.71, "asymmetry": 0.28, "isotope": "61Ni", "quadrupole_coupling_size_MHz": 10.6, "highest_NQR_line_MHz": 5.39}, "Ni3": {"Vzz_1e21_V_per_m2": -3.8, "asymmetry": 0.27, "isotope": "61Ni", "quadrupole_coupling_size_MHz": 14.9, "highest_NQR_line_MHz": 7.54}, "Si": {"Vzz_1e21_V_per_m2": -0.69, "asymmetry": 0.8}}}, "ground_state": {"method": "r²SCAN", "program": "our DFT code", "energy_above_hull_meV_per_atom": 77, "magnetic_order": "none"}, "notes_on_the_results": {"notes": ["The gradient at Ni1, Ni2 and Ni3 is less sure than the known error says. In our repeats of gradients over 0.3 × 10²¹ V/m² that passed our other checks, our DFT code's and VASP's sizes differed by over a quarter at 17 of 48 sites of Ni and 12 of 44 of Ir, against 4% of all others.", "At Ni1, Ni2, Ni3 and Si, a coarser mesh of k-points may change the gradient by up to a quarter, or by 0.04 × 10²¹ V/m² where it is small.", "Where the asymmetry is near 1, Vzz's sign and axis say little."]}, "run_times": {"this_property": ["Our DFT code, r²SCAN single point with electric field gradients, 2 runs (14 atoms): 19 s (432 k-points) and 44 s (864 k-points) on 16 vCPUs."]}}